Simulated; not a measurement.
{"formula": "Y4Co4Ga", "space_group": "C2/m", "property": "orbital make-up of the electronic states", "method": {"name": "r²SCAN, with Löwdin's projections of the states", "program": "our DFT code", "known_error": "In our tests on 61 crystals, our DFT code and VASP agreed within 0.05 eV on a centre and 1 point on a share nine times in ten, but another choice of orbitals often changes a share by 10 to 60% of itself, and typically moves a centre by 0.1 eV, or by 0.3 for an early metal's d and 0.7 for a metal's p."}, "notes": ["Our DFT code projects the states on free atoms' orbitals, made orthogonal by Löwdin's method, and our own script averages over energy, so counts and shares are approximate.", "A shell's centre is the mean energy of the middle 80% of its filled states, over all its element's atoms, and its marks are the means around their 10% and 90% points. Its count includes its share of the bonds, so a formally empty shell has one too.", "Energies are from the Fermi level, and states are counted down to −12 eV, or −17 for Y 4d, Ga 4s and Ga 4p. A shell may have gaps between its marks, so its centre is a mean and needn't be a level. Weight in a distant band can pull a mark far out, and the centre too.", "Densities of states are of both spins, and are converged to about 5%, except beside narrow peaks and in dips. Those at the Fermi level are averaged over about 0.1 eV, so beside a steep edge they take in its tail.", "The rest of the states lies in shells that aren't named, such as most elements' outer s, or in no orbital, as between the atoms. Most metals' empty p shells aren't projected on, so their neighbours' counts and shares take in part of that weight.", "The d shell of Y is wide enough to take in part of the neighbours' states, so its weight in the filled states and at the Fermi level can be too high.", "The remaining notes are on the crystal's structure and ground state.", "r²SCAN puts the magnetic metals Cr, Fe and Co too low in energy beside many of their compounds, so one that has been made can seem unstable, most of all where that element is among its competing phases.", "r²SCAN can give a metal moments that are too large, or that the real one lacks, and can choose the wrong order."], "caution": "The crystal's structure or ground state is in some doubt; see the notes after the results.", "values": {"filled_shells": {"Y 4d": {"electrons_per_atom": 2.1, "centre_eV": -1.9, "lower_mark_eV": -4.0, "upper_mark_eV": -0.4}, "Co 3d": {"electrons_per_atom": 7.8, "centre_eV": -2.05, "lower_mark_eV": -3.4, "upper_mark_eV": -0.8}, "Ga 4s": {"electrons_per_atom": 1.2, "centre_eV": -6.95, "lower_mark_eV": -8.0, "upper_mark_eV": -3.1}, "Ga 4p": {"electrons_per_atom": 2.6, "centre_eV": -2.61, "lower_mark_eV": -4.7, "upper_mark_eV": -0.5}}, "states_at_the_fermi_level_per_eV_per_atom": 0.6, "mean_states_per_eV_per_atom_in_ranges_from_the_fermi_level": {"−1.5 to 0 eV": 1.06, "−0.3 to 0 eV": 0.68, "0 to 0.3 eV": 0.52, "0 to 1.5 eV": 1.03}, "shares_at_the_fermi_level_percent": {"Y 4d": 42, "Co 3d": 31, "Ga 4p": 8, "the rest": 19}, "states_at_the_fermi_level_per_eV_per_atom_of_its_element": {"Y 4d": 0.57, "Co 3d": 0.42, "Ga 4s": 0.017, "Ga 4p": 0.43}}, "structure": {"cell": {"a": 10.228, "b": 4.234, "c": 8.598, "beta": 108.3}, "sites": [["Y", "4i", 0.112, 0, 0.3807], ["Y", "4i", 0.2319, 0, 0.8366], ["Co", "4i", 0.4211, 0, 0.3746], ["Co", "4i", 0.4689, 0, 0.131], ["Ga", "2a", 0, 0, 0]], "relaxed_in": "r²SCAN", "starting_structure": "a calculated one from the Materials Project"}, "ground_state": {"method": "r²SCAN", "program": "our DFT code", "energy_above_hull_meV_per_atom": 56, "magnetic_order": "ferromagnetic", "kind_of_order_is_decided_in_this_method": false}, "notes_on_the_results": {"notes": ["Within 1.5 eV of the Fermi level the density of states, per eV and atom and averaged over about 0.1 eV, is highest (1.46) at −0.80 eV. Within 1.5 eV of the Fermi level it is lowest (0.50) at +0.20 eV.", "The remaining notes are on the crystal's structure and ground state.", "The magnetic order is undecided, since the lowest states are too close to rank with confidence."]}, "run_times": {"this_property": ["Our DFT code, r²SCAN single point with density of states (9 atoms, 405 k-points, 2,312-point k-mesh for the density of states, spin-polarised): 1.7 min on 16 vCPUs (AMD EPYC)."]}}